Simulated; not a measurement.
{"formula": "NiSbAs", "space_group": "Pmn2_1", "property": "optical response and colour of a metal", "method": {"name": "r²SCAN", "program": "dft", "known_error": "In our tests on 21 metals, its reflectance near 633 nm missed the measured one by 4 percentage points in the median, but by 19 to 28 in copper, TiN and AuAl₂, and in an earlier test by 38 in VN."}, "notes": ["The spectrum is that of independent particles, without local fields or spin–orbit coupling. The free electrons' damping isn't calculated, but taken as 0.1 eV. The transitions between bands are smeared by 0.1 eV, and their lifetimes, which would smooth peaks and dips, are left out.", "A reflectance is a flat surface's at normal incidence, and the colour is that of its mirror reflection in daylight. They and ε are means over polarisations. The film is free-standing and has that mean ε, and the sunlight is AM1.5G. The sphere is far smaller than the wavelength, and a value for a range is a mean over photon energy.", "The lowest plasmon is taken as the first energy at which ε₁ rises through zero with an ε₂ under 2, or under 5 if that zero is sharp. The strongest peak of energy loss can lie far higher. Over 8 eV ε₁ often grazes zero, so the plasmon can be many eV wide, and another zero could have counted. Its energy hasn't been tested against measurement."], "values": {"unscreened_plasma_energy_of_free_electrons_eV": 4.37, "least_unscreened_plasma_energy_over_polarisations_eV": 3.92, "polarisation_of_plasmon_and_onset": "along a", "lowest_plasmon_eV": 18.51, "interband_onset_eV": null, "reflectance_percent": {"450 nm": 61, "550 nm": 60, "633 nm": 60, "650 nm": 60}, "permittivity_at_633_nm": {"ε1": 6.2, "ε2": 35}, "interband_ε2": {"0.5 eV": 37, "0.75 eV": 25, "1 eV": 24, "1.25 eV": 24, "1.5 eV": 29, "2 eV": 34, "3 eV": 19, "5 eV": 7.8}, "colour_CIELAB": {"L*": 82, "a*": -1, "b*": 0, "C*": 1}, "sunlight_absorbed_by_an_opaque_piece_percent": 41, "daylight_through_a_10_nm_film_percent": 13, "width_of_hyperbolic_range_eV": 0.0, "absorption_of_a_small_sphere_in_water_um2_per_um3": {"400 to 700 nm": 9.9, "700 to 1350 nm": 3.8}, "mean_interband_ε2_from_800_to_2500_nm": 27}, "structure": {"cell": {"a": 3.729, "b": 4.943, "c": 6.056}, "sites": [["Ni", "2a", 0, 0.2251, 0], ["Sb", "2a", 0, 0.4609, 0.3696], ["As", "2a", 0, 0.0344, 0.6411]], "relaxed_in": "r²SCAN", "starting_structure": "a calculated one, made by putting other elements into a structure from the Materials Project or the Crystallography Open Database and relaxing it with the learned potential PET-OMat"}, "ground_state": {"method": "r²SCAN", "program": "dft", "energy_above_hull_meV_per_atom": 11, "magnetic_order": "none"}, "notes_on_the_results": {"notes": ["The free electrons' plasma energy is 4.37 eV (5.0 along a, 3.9 along b and 4.1 along c). The plasmon is given for light polarised along a, where the crystal conducts best. That polarisation's ε₁ first rises through zero at 0.98 eV, but with an ε₂ of 21 that is too damped to count as a plasmon. The lowest zero that is sharp, or has little loss, is the plasmon at 18.51 eV.", "Up to 8 eV, the mean ε₂ of the transitions between bands has a local peak of 35 at 1.9 eV. For light polarised along a, the ε₂ of the transitions between bands is already over 1 at 0.3 eV, the lowest energy that is looked at, so no onset is given. A clear window, in which it stays under 1 just above the plasmon, is looked for only where the plasmon lies under 5 eV.", "At 633 nm, depending on the polarisation, it reflects 60% along a, 61% along b and 58% along c, a contrast of 3 points.", "The absorption of a small sphere of it in water has no strong, clear peak between 0.5 and 5 eV, but rises to 68 μm² per μm³ by 5 eV. The sphere's plasmon needs ε₁ near −3.5 and a small ε₂.", "From 2.14 eV to 2.37 eV, ε₁ is negative for one polarisation and positive for another, and that is the widest of several such stretches. But to count as hyperbolic it has to be larger in size than ε₂ in both, and no such range is 0.05 eV wide. Within that stretch it comes nearest at 2.31 eV, where ε is −3.8 + 29i along a, −0.51 + 31i along b and 4.3 + 35i along c."]}, "run_times": {"this_property": ["r²SCAN single point with independent-particle optics (6 atoms, 480 k-points, 240-point k-mesh for the optics, 94 bands, k·p interpolation between the k-points): 70 s on 4 vCPUs (AMD EPYC)."]}}